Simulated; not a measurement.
{"material": "Sn(100) on Li₂O(110) (antifluorite structure)", "family": "metal films on oxides and halides", "design": {"metal": "Sn(100)", "substrate": "Li2O(110)"}, "interface": "Sn(100) on Li₂O(110) (antifluorite structure)", "metal_structure": "β-tin", "model": "A clean film on a clean face, at 0 K. It is strained to a common cell with at least six of its atoms to a layer, and never to a smaller one or a multiple of that, even where the two lattices match, so it usually meets the face at many different sites. The work of adhesion is the work to part them, or twice the metal's surface energy if that is less. The contact angle follows from it by the Young–Dupré equation.", "method": "r²SCAN+rVV10 with PAW at 450 eV, in the DFT code. The learned potential PET-MAD searched for the face's reconstruction and the film's placing, and DFT relaxed the lowest that it found, with the ceramic's lower half held and the film's outer layers rigid. There is no dipole correction. Each material's crystal and surface energy, and an insulator's band edges, were calculated once beforehand, and aren't among this design's timed runs.", "check_against_measurements": {"summary": "The work of adhesion was compared with published wetting, mostly read at second hand (Harding 1970, Ogino 1973, Li 1992, Gladkikh 2015, and others). Nearly all is of liquid drops, whose works were divided by 0.78, the median ratio of the liquids' measured tensions to the calculated surface energies. On 46 pairs, changes were 0.73 J/m² off, against 0.84 for predicting none, but changes of substrate alone were no better than predicting none, and Fe, Co and Ni on silica came out about 1 J/m² too low. So the least change is supported only for a change of metal. A single contact angle, fitted to all pairs, does better, at 0.60. Pairs that reacted in the laboratory were left out, though some are allowed here, such as Ti on MgO. The angle was not scored, and the height and the barrier are unchecked. Three pairs that were found later, on Y₂O₃ and BaTiO₃, were missed by 0.4 to 0.6 J/m², and leave those figures nearly as they are. Only 16 of the listed crystals were compared, so the rest are unchecked, as are films of Sb, Bi and compounds.", "properties": {"work of adhesion": {"bar": "missed, with an error in a change of 0.73 J/m² where at most 0.45 was allowed, and 73% of signs right where 80% were needed", "least_change_taken_as_resolved": "0.8 J/m²"}}, "failed": {"a work of adhesion's change between two substrates": "an error in a change of 0.68 J/m², against a bar of 0.45 and 0.60 for predicting no change"}}, "work_of_adhesion_J_per_m2": 0.61, "work_to_part_J_per_m2": 0.61, "work_to_part_before_sides_relax_J_per_m2": 0.89, "work_to_part_by_PET_MAD_J_per_m2": 0.39, "given_back_as_sides_relax_J_per_m2": {"film": 0.12, "ceramic": 0.16}, "contact_angle_degrees": 88, "metal_surface_energy_J_per_m2": 0.59, "ceramic_surface_energy_mean_of_both_faces_J_per_m2": 1.21, "first_layer_above_highest_ceramic_atom_angstrom": 2.66, "first_layer_to_nearest_ceramic_atom": {"Sn–Li": {"least_angstrom": 2.92, "mean_angstrom": 3.03, "film_atoms": 10, "film_atoms_near_the_least": 10, "near_means_within_angstrom": 0.35}, "Sn–O": {"least_angstrom": 2.21, "mean_angstrom": 3.3, "film_atoms": 10, "film_atoms_near_the_least": 2, "near_means_within_angstrom": 0.35}}, "in_the_top_angstrom_of_a_cell_of_the_bare_face": "2 Li and 1 O", "area_angstrom2": 88.3, "film_principal_strains": [0.0018, -0.0477], "angle_as_laid_between_film_shortest_in_plane_bond_and_face_shortest_repeat_degrees": 38.9, "k_mesh": [5, 2, 1], "electron_barrier_with_HSE06_edges_eV": 3.69, "ceramic_HSE06_gap_on_its_mesh_eV": 6.67, "barrier_range_over_the_middle_atoms_eV": 0.49, "barrier_definition": "The bulk's HSE06 conduction edge, lined up on the electrostatic potential at the slab's middle atoms, less the slab's r²SCAN+rVV10 Fermi level. The range is the span of those atoms' line-ups. That span is between single sites of a thin, relaxed slab, and isn't the mean's error. In 173 test designs the innermost atoms alone moved the mean by at most about 0.25 eV.", "bulk_HSE06_and_r2SCAN_edges_seconds_on_16_CPUs": 6, "structure_relaxed_by_PET_MAD": {"cell_angstrom": [[3.226, 4.562, 0.0], [-12.903, 9.124, 0.0], [0.0, 0.0, 30.856]], "elements": ["Li", "Li", "Li", "Li", "Li", "Li", "Li", "Li", "Li", "Li", "Li", "Li", "O", "O", "O", "O", "O", "O", "Li", "Li", "Li", "Li", "Li", "Li", "O", "O", "O", "O", "O", "O", "Li", "Li", "Li", "Li", "Li", "Li", "Li", "Li", "Li", "Li", "Li", "Li", "Li", "Li", "Li", "Li", "Li", "Li", "O", "O", "O", "O", "O", "O", "Li", "Li", "Li", "Li", "Li", "Li", "Li", "Li", "Li", "Li", "Li", "Li", "O", "O", "O", "O", "O", "O", "Li", "Li", "Li", "Li", "Li", "Li", "Li", "Li", "Li", "Li", "Li", "Li", "O", "O", "O", "O", "O", "O", "Li", "Li", "Li", "Li", "Li", "Li", "O", "O", "O", "O", "O", "O", "Li", "Li", "Li", "Li", "Li", "Li", "Sn", "Sn", "Sn", "Sn", "Sn", "Sn", "Sn", "Sn", "Sn", "Sn", "Sn", "Sn", "Sn", "Sn", "Sn", "Sn", "Sn", "Sn", "Sn", "Sn", "Sn", "Sn", "Sn", "Sn", "Sn", "Sn", "Sn", "Sn", "Sn", "Sn", "Sn", "Sn", "Sn", "Sn", "Sn", "Sn", "Sn", "Sn", "Sn", "Sn"], "positions_angstrom": [[-8.064, 10.15, 5.5], [-4.838, 5.588, 5.5], [-4.838, 10.15, 5.5], [-1.612, 5.588, 5.5], [-11.29, 10.15, 5.5], [1.613, 5.588, 5.5], [-11.29, 8.092, 5.501], [-4.839, 8.092, 5.501], [-8.065, 8.092, 5.501], [-4.839, 3.53, 5.501], [1.613, 3.53, 5.501], [-1.613, 3.53, 5.501], [-9.676, 9.121, 5.582], [-3.225, 9.121, 5.582], [-6.45, 9.121, 5.582], [-3.225, 4.559, 5.582], [-9.676, 13.683, 5.582], [0.001, 4.559, 5.582], [-9.678, 12.541, 7.095], [-6.452, 7.979, 7.095], [-9.678, 7.979, 7.095], [-3.227, 7.979, 7.095], [-0.001, 3.417, 7.095], [-3.227, 3.417, 7.095], [-8.064, 11.403, 7.055], [-4.839, 6.841, 7.055], [-8.064, 6.841, 7.055], [-1.613, 6.841, 7.055], [-11.29, 11.403, 7.055], [-1.613, 2.279, 7.055], [-9.677, 10.264, 7.096], [-6.451, 5.702, 7.096], [-6.451, 10.264, 7.096], [-3.225, 5.702, 7.096], [0.0, 1.14, 7.096], [0.0, 5.702, 7.096], [-8.064, 10.264, 8.714], [-4.839, 5.702, 8.714], [-8.064, 5.702, 8.714], [-1.613, 5.702, 8.714], [-11.29, 10.264, 8.714], [-1.613, 1.14, 8.714], [-11.29, 7.983, 8.714], [-4.839, 7.983, 8.714], [-8.064, 7.983, 8.714], [-4.839, 3.421, 8.714], [1.613, 3.421, 8.714], [-1.613, 3.421, 8.714], [-9.677, 9.124, 8.714], [-6.452, 4.562, 8.714], [-6.452, 9.124, 8.714], [-3.226, 4.562, 8.714], [0.0, 0.0, 8.714], [0.0, 4.562, 8.714], [-9.67, 12.551, 10.335], [-6.437, 7.981, 10.319], [-9.7, 7.99, 10.324], [-3.222, 7.976, 10.335], [-0.012, 3.424, 10.314], [-3.216, 3.419, 10.301], [-9.681, 10.279, 10.334], [-6.435, 5.702, 10.323], [-6.465, 10.273, 10.316], [-3.229, 5.703, 10.334], [-0.011, 1.148, 10.305], [0.015, 5.703, 10.311], [-8.057, 11.406, 10.38], [-4.844, 6.849, 10.378], [-8.064, 6.845, 10.299], [-1.61, 6.852, 10.299], [1.615, 2.274, 10.301], [-1.612, 2.282, 10.304], [-8.061, 10.256, 11.979], [-4.832, 5.668, 11.997], [-8.066, 5.706, 11.867], [-1.582, 5.699, 11.886], [-11.342, 10.278, 11.909], [-1.6, 1.142, 11.93], [-11.3, 8.036, 12.013], [-4.836, 8.007, 11.988], [-8.068, 7.994, 11.862], [-4.781, 3.416, 11.904], [1.589, 3.433, 11.886], [-1.632, 3.43, 11.926], [-9.665, 9.145, 12.022], [-6.456, 4.556, 12.021], [-6.452, 9.132, 12.011], [-3.226, 4.591, 11.986], [-12.901, 9.107, 11.991], [0.003, 4.564, 11.956], [-9.875, 12.554, 13.595], [-6.574, 7.94, 13.563], [-9.514, 7.98, 13.578], [-3.079, 7.904, 13.566], [-0.023, 3.354, 13.515], [-3.212, 3.318, 13.626], [-8.039, 11.443, 13.656], [-4.86, 6.841, 13.646], [-8.064, 6.849, 13.355], [-1.575, 6.84, 13.39], [1.584, 2.291, 13.397], [-1.612, 2.288, 13.421], [-9.798, 10.371, 13.557], [-6.601, 5.732, 13.575], [-6.344, 10.341, 13.564], [-3.055, 5.724, 13.569], [-0.013, 1.258, 13.619], [0.018, 5.782, 13.523], [-10.407, 13.591, 16.351], [-12.808, 15.539, 16.611], [-15.314, 17.51, 16.462], [-18.067, 19.132, 16.439], [-20.866, 20.721, 15.82], [-13.004, 12.034, 16.593], [-15.4, 13.982, 16.364], [-17.834, 15.916, 15.812], [-20.675, 17.52, 16.404], [-23.414, 19.178, 16.479], [-10.639, 10.464, 19.423], [-13.236, 12.326, 19.497], [-15.813, 14.176, 19.304], [-18.379, 15.959, 19.507], [-20.954, 17.799, 19.347], [-10.02, 13.438, 19.3], [-12.592, 15.293, 19.51], [-15.199, 17.157, 19.408], [-17.78, 18.945, 19.385], [-20.351, 20.787, 19.509], [-10.49, 13.811, 22.422], [-13.071, 15.636, 22.422], [-15.652, 17.461, 22.422], [-18.232, 19.286, 22.422], [-20.813, 21.11, 22.422], [-12.749, 11.987, 22.422], [-15.329, 13.811, 22.422], [-17.91, 15.636, 22.422], [-20.49, 17.461, 22.422], [-23.071, 19.286, 22.422], [-10.813, 10.618, 25.356], [-13.394, 12.443, 25.356], [-15.974, 14.268, 25.356], [-18.555, 16.092, 25.356], [-21.136, 17.917, 25.356], [-9.845, 13.355, 25.356], [-12.426, 15.18, 25.356], [-15.007, 17.005, 25.356], [-17.587, 18.83, 25.356], [-20.168, 20.654, 25.356]]}, "structure_relaxed_by_DFT": {"cell_angstrom": [[3.226, 4.562, 0.0], [-12.903, 9.124, 0.0], [0.0, 0.0, 30.856]], "elements": ["Li", "Li", "Li", "Li", "Li", "Li", "Li", "Li", "Li", "Li", "Li", "Li", "O", "O", "O", "O", "O", "O", "Li", "Li", "Li", "Li", "Li", "Li", "O", "O", "O", "O", "O", "O", "Li", "Li", "Li", "Li", "Li", "Li", "Li", "Li", "Li", "Li", "Li", "Li", "Li", "Li", "Li", "Li", "Li", "Li", "O", "O", "O", "O", "O", "O", "Li", "Li", "Li", "Li", "Li", "Li", "Li", "Li", "Li", "Li", "Li", "Li", "O", "O", "O", "O", "O", "O", "Li", "Li", "Li", "Li", "Li", "Li", "Li", "Li", "Li", "Li", "Li", "Li", "O", "O", "O", "O", "O", "O", "Li", "Li", "Li", "Li", "Li", "Li", "O", "O", "O", "O", "O", "O", "Li", "Li", "Li", "Li", "Li", "Li", "Sn", "Sn", "Sn", "Sn", "Sn", "Sn", "Sn", "Sn", "Sn", "Sn", "Sn", "Sn", "Sn", "Sn", "Sn", "Sn", "Sn", "Sn", "Sn", "Sn", "Sn", "Sn", "Sn", "Sn", "Sn", "Sn", "Sn", "Sn", "Sn", "Sn", "Sn", "Sn", "Sn", "Sn", "Sn", "Sn", "Sn", "Sn", "Sn", "Sn"], "positions_angstrom": [[-8.064, 10.15, 5.5], [-4.838, 5.588, 5.5], [-4.838, 10.15, 5.5], [-1.612, 5.588, 5.5], [-11.29, 10.15, 5.5], [1.613, 5.588, 5.5], [-11.29, 8.092, 5.501], [-4.839, 8.092, 5.501], [-8.065, 8.092, 5.501], [-4.839, 3.53, 5.501], [1.613, 3.53, 5.501], [-1.613, 3.53, 5.501], [-9.676, 9.121, 5.582], [-3.225, 9.121, 5.582], [-6.45, 9.121, 5.582], [-3.225, 4.559, 5.582], [-9.676, 13.683, 5.582], [0.001, 4.559, 5.582], [-9.678, 12.541, 7.095], [-6.452, 7.979, 7.095], [-9.678, 7.979, 7.095], [-3.227, 7.979, 7.095], [-0.001, 3.417, 7.095], [-3.227, 3.417, 7.095], [-8.064, 11.403, 7.055], [-4.839, 6.841, 7.055], [-8.064, 6.841, 7.055], [-1.613, 6.841, 7.055], [-11.29, 11.403, 7.055], [-1.613, 2.279, 7.055], [-9.677, 10.264, 7.096], [-6.451, 5.702, 7.096], [-6.451, 10.264, 7.096], [-3.225, 5.702, 7.096], [0.0, 1.14, 7.096], [0.0, 5.702, 7.096], [-8.064, 10.264, 8.714], [-4.839, 5.702, 8.714], [-8.064, 5.702, 8.714], [-1.613, 5.702, 8.714], [-11.29, 10.264, 8.714], [-1.613, 1.14, 8.714], [-11.29, 7.983, 8.714], [-4.839, 7.983, 8.714], [-8.064, 7.983, 8.714], [-4.839, 3.421, 8.714], [1.613, 3.421, 8.714], [-1.613, 3.421, 8.714], [-9.677, 9.124, 8.714], [-6.452, 4.562, 8.714], [-6.452, 9.124, 8.714], [-3.226, 4.562, 8.714], [0.0, 0.0, 8.714], [0.0, 4.562, 8.714], [-9.669, 12.549, 10.345], [-6.436, 7.981, 10.333], [-9.697, 7.99, 10.338], [-3.225, 7.976, 10.348], [-0.013, 3.423, 10.316], [-3.217, 3.421, 10.309], [-9.677, 10.279, 10.348], [-6.434, 5.701, 10.338], [-6.466, 10.272, 10.332], [-3.233, 5.705, 10.344], [-0.008, 1.146, 10.312], [0.013, 5.706, 10.315], [-8.055, 11.405, 10.376], [-4.847, 6.85, 10.375], [-8.064, 6.845, 10.294], [-1.613, 6.854, 10.288], [1.615, 2.275, 10.29], [-1.613, 2.284, 10.289], [-8.061, 10.261, 12.009], [-4.836, 5.669, 12.023], [-8.067, 5.705, 11.885], [-1.582, 5.7, 11.89], [-11.336, 10.282, 11.914], [-1.598, 1.142, 11.926], [-11.294, 8.036, 12.03], [-4.839, 8.004, 12.014], [-8.063, 7.991, 11.88], [-4.786, 3.416, 11.911], [1.584, 3.433, 11.89], [-1.631, 3.432, 11.927], [-9.665, 9.148, 12.026], [-6.458, 4.553, 12.024], [-6.454, 9.131, 12.02], [-3.228, 4.592, 11.977], [-12.901, 9.108, 11.975], [0.001, 4.566, 11.942], [-9.861, 12.554, 13.587], [-6.567, 7.926, 13.587], [-9.523, 7.973, 13.598], [-3.082, 7.892, 13.579], [-0.027, 3.348, 13.52], [-3.212, 3.323, 13.622], [-8.04, 11.459, 13.674], [-4.863, 6.832, 13.667], [-8.065, 6.844, 13.352], [-1.571, 6.838, 13.375], [1.576, 2.295, 13.383], [-1.613, 2.289, 13.399], [-9.804, 10.377, 13.585], [-6.594, 5.729, 13.604], [-6.349, 10.341, 13.597], [-3.052, 5.721, 13.58], [-0.012, 1.257, 13.61], [0.026, 5.79, 13.519], [-10.471, 13.67, 16.24], [-12.894, 15.561, 16.637], [-15.389, 17.534, 16.452], [-18.085, 19.177, 16.453], [-20.908, 20.769, 15.875], [-12.93, 11.989, 16.631], [-15.352, 13.877, 16.27], [-17.81, 15.858, 15.871], [-20.629, 17.498, 16.386], [-23.361, 19.132, 16.492], [-10.671, 10.458, 19.4], [-13.254, 12.326, 19.47], [-15.82, 14.192, 19.186], [-18.375, 15.966, 19.403], [-20.975, 17.785, 19.299], [-10.003, 13.395, 19.163], [-12.565, 15.266, 19.479], [-15.156, 17.138, 19.366], [-17.747, 18.939, 19.358], [-20.351, 20.758, 19.402], [-10.493, 13.804, 22.351], [-13.074, 15.629, 22.351], [-15.654, 17.454, 22.351], [-18.235, 19.279, 22.351], [-20.815, 21.103, 22.351], [-12.751, 11.98, 22.351], [-15.332, 13.804, 22.351], [-17.912, 15.629, 22.351], [-20.493, 17.454, 22.351], [-23.074, 19.279, 22.351], [-10.816, 10.611, 25.285], [-13.396, 12.436, 25.285], [-15.977, 14.261, 25.285], [-18.557, 16.085, 25.285], [-21.138, 17.91, 25.285], [-9.848, 13.348, 25.285], [-12.428, 15.173, 25.285], [-15.009, 16.998, 25.285], [-17.59, 18.823, 25.285], [-20.17, 20.647, 25.285]]}, "run_times": ["search of a film's placings with PET-MAD (148 atoms): 109 s on 16 vCPUs (AMD EPYC).", "r²SCAN+rVV10 relaxation of a slab, 5 runs (40 to 148 atoms): 50 to 533 s each on 16 vCPUs (AMD EPYC, Intel Xeon).", "r²SCAN+rVV10 levels of a slab (148 atoms): 86 s on 16 vCPUs (AMD EPYC)."]}